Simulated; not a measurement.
{"formula": "CsSb2F7", "space_group": "C2/c", "property": "phonon spectrum", "method": {"name": "harmonic phonons by finite displacements in r²SCAN", "program": "Our DFT code for the forces and phonopy 4.13 for the interpolation, with our own scripts for the force constants and sums", "known_error": "In our tests of r²SCAN, 11 of 136 crystals with a measured structure had an imaginary mode, and in 7 crystals whose lowest mode was at 20i to 73i cm⁻¹, VASP's lay within 9 cm⁻¹ of it."}, "notes": ["The force constants are from frozen waves at 6 distinct wavevectors, on a superlattice that is at least 10 Å across.", "The LO–TO splitting is from Born charges and ε∞ found by perturbation theory in our DFT code with r²SCAN.", "The optical frequencies at Γ are without the shift of the longitudinal modes.", "The zone's boundary is listed only where a wave doubles the cell.", "The dispersion's lines are in the reciprocal axes of the conventional cell, and run from Γ up to the wave that doubles the primitive cell. A point with * is interpolated, which is least sure for the lowest branches, and can make a real mode imaginary. At ζ = 0 the longitudinal modes have their shift for that direction. A mode with * that lies below the lowest calculated one may be the interpolation's own error.", "A negative frequency is an imaginary one.", "Wavevectors q are in the reciprocal axes of the conventional cell.", "The values leave out spin–orbit coupling.", "The remaining notes are on the crystal's structure and ground state.", "The gap of a halide in r²SCAN is typically 25 to 35% too narrow, by our tests."], "caution": "Some of these results are doubtful; see the notes after them.", "structure": {"cell": {"a": 19.683, "b": 5.411, "c": 7.11, "beta": 83.63}, "sites": [["Cs", "4e", 0, 0.7829, 0.25], ["Sb", "8f", 0.1656, 0.256, 0.2357], ["F", "4c", 0.25, 0.25, 0], ["F", "8f", 0.07, 0.3117, 0.3514], ["F", "8f", 0.1182, 0.1253, 1.0313], ["F", "8f", 0.1606, 0.4064, 0.6473]], "relaxed_in": "r²SCAN", "starting_structure": "a calculated one from the Materials Project"}, "values": {"has_imaginary_modes": true, "most_imaginary_frequency_cm-1": -19, "most_imaginary_at": "q = (1, 0, 0)", "highest_frequency_cm-1": 594, "optical_frequencies_at_gamma_cm-1": [-17, 34, 38, 52, 52, 52, 54, 56, 60, 67, 68, 70, 74, 78, 83, 91, 92, 93, 94, 95, 103, 107, 108, 126, 131, 156, 159, 161, 170, 177, 179, 210, 220, 235, 239, 245, 252, 254, 256, 262, 266, 279, 291, 307, 339, 468, 472, 479, 485, 514, 516, 527, 531, 549, 572, 578, 584], "highest_longitudinal_frequency_at_gamma_cm-1": 594, "frequencies_at_zone_boundary_cm-1": {"q = (1, 0, 0)": [-19, 14, 26, 29, 32, 40, 50, 50, 53, 54, 55, 58, 62, 73, 74, 79, 80, 81, 89, 89, 91, 92, 96, 105, 108, 115, 128, 134, 154, 160, 160, 167, 177, 181, 209, 228, 230, 234, 246, 253, 254, 261, 262, 288, 291, 294, 306, 388, 475, 477, 484, 485, 514, 515, 531, 533, 572, 574, 579, 584], "q = (1/2, 1/2, 1/2)": [-9, 20, 29, 36, 37, 43, 44, 50, 52, 54, 57, 59, 64, 66, 67, 79, 79, 83, 91, 92, 93, 95, 98, 100, 109, 111, 128, 132, 159, 160, 161, 163, 175, 180, 221, 223, 223, 225, 248, 251, 253, 256, 269, 271, 283, 284, 318, 321, 469, 470, 476, 476, 524, 526, 528, 531, 575, 577, 586, 588], "q = (1/2, 1/2, 0)": [9, 10, 29, 34, 39, 41, 42, 45, 49, 56, 58, 60, 66, 67, 67, 72, 81, 83, 86, 86, 92, 96, 104, 104, 111, 113, 130, 130, 145, 150, 168, 171, 182, 184, 207, 209, 239, 240, 247, 253, 258, 262, 264, 265, 282, 282, 316, 318, 468, 469, 472, 481, 532, 532, 533, 542, 569, 570, 587, 589], "q = (0, 0, 1/2)": [29, 29, 34, 34, 42, 42, 47, 47, 60, 60, 62, 62, 67, 67, 71, 71, 76, 76, 83, 83, 93, 93, 101, 101, 110, 110, 128, 128, 160, 160, 164, 164, 176, 176, 218, 218, 241, 241, 258, 258, 261, 261, 269, 269, 290, 290, 323, 323, 478, 478, 487, 487, 523, 523, 524, 524, 569, 569, 585, 585], "q = (1, 0, 1/2)": [32, 32, 38, 38, 40, 40, 46, 46, 51, 51, 61, 61, 67, 67, 72, 72, 80, 80, 85, 85, 97, 97, 99, 99, 110, 110, 128, 128, 163, 163, 164, 164, 176, 176, 216, 216, 241, 241, 252, 252, 259, 259, 269, 269, 288, 288, 319, 319, 472, 472, 499, 499, 521, 521, 524, 524, 565, 565, 586, 586]}, "dispersion_cm-1": {"(ζ, 0, 0)": {"ζ = 0": [-17, 0, 0, 0, 34, 41, 52, 52, 53, 54, 55, 60, 67, 68, 70, 74, 83, 91, 92, 93, 94, 95, 98, 103, 107, 108, 126, 131, 156, 159, 161, 170, 177, 180, 210, 228, 235, 239, 245, 252, 254, 261, 266, 279, 291, 294, 307, 388, 472, 479, 484, 485, 514, 516, 531, 533, 572, 574, 579, 584], "ζ = 1/2*": [-18, 9, 14, 26, 33, 40, 44, 50, 56, 56, 58, 58, 61, 71, 75, 77, 82, 86, 89, 92, 92, 93, 96, 104, 108, 112, 127, 132, 155, 159, 160, 169, 177, 180, 209, 228, 234, 235, 246, 252, 254, 261, 263, 284, 291, 294, 306, 388, 473, 478, 484, 485, 514, 516, 531, 533, 572, 574, 579, 584], "ζ = 1": [-19, 14, 26, 29, 32, 40, 50, 50, 53, 54, 55, 58, 62, 73, 74, 79, 80, 81, 89, 89, 91, 92, 96, 105, 108, 115, 128, 134, 154, 160, 160, 167, 177, 181, 209, 228, 230, 234, 246, 253, 254, 261, 262, 288, 291, 294, 306, 388, 475, 477, 484, 485, 514, 515, 531, 533, 572, 574, 579, 584]}, "(0, ζ, 0)": {"ζ = 0": [-2, 0, 0, 0, 34, 38, 52, 52, 52, 54, 56, 60, 67, 69, 70, 74, 78, 83, 91, 92, 94, 95, 101, 103, 107, 108, 126, 131, 156, 159, 162, 170, 179, 193, 210, 220, 235, 241, 245, 252, 256, 257, 262, 269, 279, 291, 307, 339, 468, 472, 479, 485, 514, 527, 531, 549, 560, 572, 579, 594], "ζ = 1/3*": [-20, 21, 26, 29, 31, 40, 49, 49, 52, 53, 59, 61, 65, 66, 67, 74, 80, 82, 84, 90, 95, 96, 101, 102, 111, 112, 126, 134, 149, 151, 166, 172, 178, 190, 209, 210, 240, 240, 243, 256, 257, 259, 261, 266, 279, 286, 311, 324, 465, 471, 474, 482, 530, 530, 533, 546, 561, 573, 583, 592], "ζ = 1/2*": [-4, 18, 24, 36, 39, 40, 44, 47, 49, 53, 60, 60, 63, 67, 71, 72, 80, 83, 85, 86, 91, 96, 103, 105, 112, 113, 128, 132, 145, 150, 168, 171, 179, 187, 207, 209, 238, 240, 246, 255, 256, 259, 264, 269, 280, 283, 316, 317, 468, 469, 472, 481, 532, 533, 533, 542, 569, 570, 587, 589], "ζ = 1": [-19, 14, 26, 29, 32, 40, 50, 50, 53, 54, 55, 58, 62, 73, 74, 79, 80, 81, 89, 89, 91, 92, 96, 105, 108, 115, 128, 134, 154, 160, 160, 167, 177, 181, 209, 228, 230, 234, 246, 253, 254, 261, 262, 288, 291, 294, 306, 388, 475, 477, 484, 485, 514, 515, 531, 533, 572, 574, 579, 584]}, "(0, 0, ζ)": {"ζ = 0": [-17, 0, 0, 0, 34, 39, 52, 52, 53, 54, 55, 60, 67, 68, 70, 74, 83, 84, 91, 92, 93, 95, 99, 107, 108, 110, 126, 131, 156, 160, 161, 170, 177, 179, 210, 235, 239, 245, 248, 252, 254, 262, 266, 274, 279, 291, 307, 375, 472, 479, 485, 486, 514, 516, 531, 531, 572, 578, 579, 584], "ζ = 1/4*": [16, 19, 26, 30, 39, 41, 48, 50, 51, 52, 56, 63, 63, 70, 70, 77, 79, 80, 86, 88, 91, 97, 100, 106, 107, 110, 127, 130, 157, 161, 163, 167, 176, 177, 212, 226, 241, 245, 253, 255, 257, 262, 266, 273, 283, 292, 308, 356, 475, 480, 480, 492, 516, 518, 528, 530, 567, 575, 582, 584], "ζ = 1/2": [29, 29, 34, 34, 42, 42, 47, 47, 60, 60, 62, 62, 67, 67, 71, 71, 76, 76, 83, 83, 93, 93, 101, 101, 110, 110, 128, 128, 160, 160, 164, 164, 176, 176, 218, 218, 241, 241, 258, 258, 261, 261, 269, 269, 290, 290, 323, 323, 478, 478, 487, 487, 523, 523, 524, 524, 569, 569, 585, 585]}}, "density_of_states": {"bin_width_cm-1": 40, "percent_of_modes": [8, 20, 15, 6, 7, 6, 11, 5, 1, 0, 0, 5, 2, 6, 6], "percent_imaginary": 0.7}, "mean_frequency_cm-1": null, "zero_point_energy_meV_per_atom": null, "vibrational_entropy_J_per_K_mol_atoms": null, "isochoric_heat_capacity_J_per_K_mol_atoms": null}, "ground_state": {"method": "r²SCAN", "program": "our DFT code", "energy_above_hull_meV_per_atom": 20, "magnetic_order": "none"}, "notes_on_the_results": {"notes": ["There are imaginary modes at 3 of the 6 wavevectors that were calculated. The lowest calculated mode is 19i cm⁻¹ at the zone-boundary point q = (1, 0, 0). It has 86% of its kinetic energy on F and 13% on Sb. F moves furthest. So the crystal would probably distort at 0 K, unless zero-point motion prevents it. Heat can make such a structure stable, which harmonic phonons can't show.", "The sums over the modes don't count as values, since they need every mode to be real. With every imaginary mode, which is 0.7% of all, taken as a real one of the same size, the sums over the zone give a mean frequency of 216 cm⁻¹, a zero-point energy of 40.2 meV per atom, and at 298 K an entropy of 35.4 and a heat capacity of 21.9 J/(K·mol of atoms). The lowest gap in the spectrum runs from 115 to 125 cm⁻¹.", "The remaining notes are on the crystal's structure and ground state.", "The crystal's relaxation moved far from the starting structure.", "The crystal lies 20 meV per atom above another structure of this formula, a measured one (COD 4343796) in space group C2/c too but with its atoms arranged differently."]}, "run_times": {"this_property": ["Our DFT code, r²SCAN single point (20 atoms, 48 k-points): 17 s on 4 vCPUs (AMD EPYC).", "Our DFT code, r²SCAN single point, 145 runs: from 9 s (20 atoms, 48 k-points) to 33 s (40 atoms, 24 k-points) on 16 vCPUs (AMD EPYC), summing to 46 min.", "Our DFT code, r²SCAN DFPT permittivity and Born charges with their ground state (20 atoms, 30 k-points, further k-points of its own for the field's response): 16 s on 16 vCPUs (AMD EPYC).", "phonopy, phonon spectrum and thermal properties from given force constants (20 atoms): 7 s on 4 vCPUs (AMD EPYC).", "phonopy, phonon density of states from given force constants (20 atoms): 3 s on 4 vCPUs (AMD EPYC).", "phonopy, phonon dispersion from given force constants (20 atoms): 2 s on 4 vCPUs (AMD EPYC).", "Together these used 12 vCPU-hours."]}}